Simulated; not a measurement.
{"fragment": "Ta(N(CH3)2)3(NH3)", "formula": "TaC6H21N4", "face": "ε-TaN(10-11)", "about": "Part of a network of reactions for the thermal atomic layer deposition of TaN on itself. The slab was cut from the crystal at rev-vdW-DF2's lattice (a = 5.210, c = 2.913 Å), and is 9.2 Å thick, with its lowest 58% of atoms held and N outermost. In rev-vdW-DF2 it had the lowest surface energy of 12 endings with the film's own formula, of 4 low-index faces that aren't polar, each in its smallest cell. In rev-vdW-DF2's tests of this slab with Cl, CO and an adatom, a finer k-mesh than the energies' moved an energy of adsorption by up to 0.02 eV (0.7%), a wider cell (where the site was the same) by 0.006 eV (0.3%), and more held layers by 0.03 eV (1.1%), where the percentages are of those energies' mean size. Vibrations are taken on a rigid slab, so by the reduced mass the stretch of a bond to one of its N, other than H's, can be a quarter or more too low. The film is taken to be this form of the crystal, though it may grow in another, or be amorphous.", "method": "Plane-wave PAW DFT. rev-vdW-DF2 made the structures and vibrations, from starts that learned potentials proposed, and r²SCAN+rVV10, optB88-vdW and RPBE are single points on those structures. optB88-vdW is close kin to rev-vdW-DF2, so their agreement shows little, and RPBE has no dispersion, so it binds large fragments too weakly. A star marks what is adsorbed. Each fragment is alone in its cell on a clean face, where a film that grows is crowded and rough. Energies are electronic, with no zero-point energy unless they say so. The slab is Ta84N84, with its lowest 98 atoms held, in a cell of 1.96 nm² by 27.5 Å, with a dipole correction. Its k-mesh is 2×2 shifted for structures and 2×2 shifted for energies, which are extrapolated from a Gaussian smearing of 0.2 eV. Each energy had a search for lower electronic states. rev-vdW-DF2's also tested for a magnet, and the other methods have spin only where it found one. Free molecules and solids were relaxed in rev-vdW-DF2 too, in cells and meshes of their own, and each method has one cutoff for them and the slab. Atoms count as bonded within 1.22 times the sum of their covalent radii plus 0.1 Å, and hollows of different stacking aren't told apart. Wavenumbers are with the slab held still, so by the reduced mass the stretch of a bond to one of its atoms is too low, by up to about half where that atom is much the lighter.", "search": "The learned potential PET-MAD relaxed 112 starts, which were made by docking it at random sites. It then tried 96 changes to the lowest. Another learned potential relaxed 144 more starts. DFT relaxed 3 of the proposed structures.", "known_errors": ["Against 9 binding energies of H, O and small molecules on Ru, Rh and Ir, derived from measurements, the mean absolute error was 0.33 eV (29% of the mean size) in rev-vdW-DF2, 0.49 (43%) in r²SCAN+rVV10, 0.33 (29%) in optB88-vdW and 0.29 (25%) in RPBE. In rev-vdW-DF2, all of them were too strong. RPBE's error is mostly that of NH₃ and two alkanes, which it binds too weakly or not at all. In rev-vdW-DF2, 7 differences between them of over 0.2 eV (0.61 on average) were 25% off, and 100% had the right sign. So rev-vdW-DF2 missed our pass mark (0.2 eV and 25%, with differences under 50% off and 85% right in sign). Trends between faces are barely tested. No measured case had a halogen, a precursor or a large ligand, or was on Mo or a compound.", "In all 26 whole reactions that were checked against tabulated enthalpies (of metal halides, carbonyls and RuO₄), all four methods put the way from the gaseous precursor to the film too far uphill, by a mean 1.6 to 1.9 eV a molecule (47% to 57% of the mean size). Their spread doesn't show this error, and how it's shared among the steps is unknown.", "A random 75 early fragments were searched again, about three times as hard and from another seed. In rev-vdW-DF2 that found a state over 0.1 eV lower (3% of a mean formation energy) in 6 of them, by at most 0.8 eV. The larger ones among them had had about 50 to 65 starts on PET-MAD, where later ones have 112."], "first_starts_that_became_something_else_on_PET-MAD": {"Ta(N(CH3)2)3* + NH3*": 17, "Ta(N(CH3)2)2(NH3)* + N(CH3)2*": 9, "Ta(N(CH3)2)3(NH2)* + H*": 2}, "formation_energy_eV": {"reaction": "Ta(solid) + 6 CH4(g) + 4 NH3(g) → Ta(N(CH3)2)3(NH3)* + 7.5 H2(g)", "rev-vdW-DF2": 1.02, "r²SCAN+rVV10": 1.27, "optB88-vdW": 0.57, "RPBE": 5.21, "range": "4.64 eV, 230% of their mean size (0.70 eV without RPBE)", "signs": "agree"}, "in_rev-vdW-DF2": {"bonded": "Ta to 1 N and 4 Ta; N to 1 Ta (×2)", "bonds_to_the_slab_Å": {"Ta1–N(s)": [2.37], "Ta1–Ta(s)": [2.91, 3.05, 3.23, 3.25], "N6–Ta(s)": [2.2], "N15–Ta(s)": [2.19]}, "own_bonds_Å": {"Ta1–N6": 2.37, "C2–N6": 1.49, "N6–C7": 1.48, "Ta1–N15": 2.29, "C11–N15": 1.49, "N15–C16": 1.47, "Ta1–N24": 2.0, "C20–N24": 1.46, "N24–C25": 1.45, "Ta1–N29": 2.31}, "bader_charge_e": 0.07, "bader_charges_e": {"Ta1": 1.61, "C2": 0.31, "N6": -1.17, "C7": 0.29, "C11": 0.29, "N15": -1.18, "C16": 0.3, "C20": 0.33, "N24": -1.1, "C25": 0.33, "N29": -1.12}, "work_function_eV": {"clean": 4.27, "with_it": 3.22}, "d_band_centre_of_the_bonded_atoms_when_clean_eV": 0.9, "largest_move_of_a_slab_atom_Å": 0.19, "wavenumbers_cm-1": "57 66 70 84 96 113 125 135 142 162 169 190 201 218 239 249 265 269 281 283 298 308 321 336 345 368 381 423 425 449 457 500 503 526 600 673 878 895 928 993 1011 1028 1048 1074 1075 1083 1089 1104 1125 1128 1129 1188 1192 1225 1239 1372 1377 1381 1396 1402 1404 1407 1418 1422 1424 1427 1428 1438 1442 1445 1459 1462 1467 1570 1609 2813 2824 2860 2871 2874 2898 2906 2917 2918 2930 2936 2959 2968 2971 3017 3026 3055 3061 3185 3370 3432", "poses_and_their_eV_above_it_on_the_structures_mesh": [["Ta to 1 N and 4 Ta; N to 1 Ta (×2)", 0.0], ["Ta to 1 N and 4 Ta; N to 1 Ta (×2)", 0.25]], "structure_Å": "Ta1 0.00 0.00 1.41; C2 -1.56 2.62 2.57; H3 -2.33 3.40 2.41; H4 -1.58 2.35 3.64; H5 -0.59 3.05 2.32; N6 -1.86 1.43 1.73; C7 -3.18 0.96 2.20; H8 -3.54 0.10 1.63; H9 -3.17 0.72 3.29; H10 -3.93 1.77 2.10; C11 2.38 -1.73 2.51; H12 3.04 -2.61 2.44; H13 2.09 -1.59 3.58; H14 2.93 -0.85 2.17; N15 1.16 -1.95 1.69; C16 0.57 -3.21 2.18; H17 -0.33 -3.50 1.62; H18 0.34 -3.15 3.27; H19 1.29 -4.03 2.07; C20 0.67 1.02 4.09; H21 0.49 2.02 4.53; H22 1.46 0.53 4.69; H23 -0.25 0.42 4.21; N24 1.08 1.10 2.69; C25 2.26 1.93 2.57; H26 3.10 1.52 3.17; H27 2.06 2.95 2.95; H28 2.58 1.98 1.52; N29 -1.53 -1.27 2.59; H30 -1.98 -0.75 3.35; H31 -1.13 -2.13 2.98; H32 -2.30 -1.55 1.95; Ta(s) 0.68 0.92 -1.26; Ta(s) -1.74 -1.48 -0.87; Ta(s) 1.55 -1.84 -0.47; Ta(s) -1.95 1.83 -0.43; N(s) 1.98 0.10 0.13"}, "run_times": ["a search for a fragment's poses with the learned potential PET-MAD (200 atoms): 2,760 s on 16 vCPUs (Intel Xeon).", "relaxations with a learned potential, and not DFT (200 atoms): 41 s on one shared H100.", "rev-vdW-DF2 relaxation of a slab, 4 runs (168 to 200 atoms): 202 to 1,870 s each on 16 vCPUs (AMD EPYC, Intel Xeon).", "a run of the DFT code that needed more memory, 2 runs (168 to 200 atoms): 312 to 405 s each on 16 vCPUs (AMD EPYC).", "rev-vdW-DF2 single point on a slab, with a search for lower electronic states, 2 runs (168 to 200 atoms): 890 to 1,056 s each on 32 vCPUs (AMD EPYC, Intel Xeon).", "r²SCAN+rVV10 single point on a slab, with a search for lower electronic states, 2 runs (168 to 200 atoms): 487 to 1,000 s each on 16 vCPUs (AMD EPYC, Intel Xeon).", "optB88-vdW single point on a slab, with a search for lower electronic states, 2 runs (168 to 200 atoms): 211 to 496 s each on 16 vCPUs (AMD EPYC, Intel Xeon).", "RPBE single point on a slab, with a search for lower electronic states, 2 runs (168 to 200 atoms): 170 to 431 s each on 16 vCPUs (AMD EPYC, Intel Xeon).", "rev-vdW-DF2 single point on a slab, with a search for lower electronic states (168 atoms): 192 s on 16 vCPUs (AMD EPYC).", "rev-vdW-DF2 force constants of an adsorbate by finite differences in the DFT code, 6 runs (200 atoms): 2,677 to 7,582 s each on 16 vCPUs (AMD EPYC, Intel Xeon)."]}